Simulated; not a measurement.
{"formula": "HgZnS2", "space_group": "P-4m2", "property": "point defect", "of": {"defect": "Li on Zn's site"}, "method": {"name": "r²SCAN supercell at one k-point, searched from several starting structures in PBEsol, corrected for its size, and set against HSE06's band edges", "program": "VASP 6.6.1, with our DFT code for the band edges and the permittivity, and pydefect 0.10.1 for the correction", "known_error": "Twenty-four acceptors' levels were 0.26 eV from measured ones on average, and mostly too deep; formation energies were 0.5 eV off for Schottky and Frenkel pairs, nearly all in halides, and a like calculation of neutral oxygen vacancies was 0.8 eV off."}, "notes": ["Charges from +1 to −1 were calculated, in a supercell of 48 atoms whose images lie 10.6 Å apart. There, at one mean-value k-point, away from Γ, VASP relaxed nine defect structures with PBEsol, and then, with r²SCAN, the best at each charge that the defect held. A relaxation stops, often at its first step in the second functional, once it is predicted to gain under 4 meV more in the first or 8 meV in the second, and that gain is counted. One that runs out of steps may have up to 50 meV left. The size correction (after Kumagai and Oba) uses a static permittivity of 11.9 to 17.4 by axis."], "caution": "Some of these results are doubtful; see the notes after them.", "structure": {"cell": {"a": 3.963, "c": 5.744}, "sites": [["Hg", "1a", 0, 0, 0], ["Zn", "1c", 0.5, 0.5, 0.5], ["S", "2g", 0, 0.5, 0.28]], "relaxed_in": "r²SCAN", "starting_structure": "a calculated one from the Open Quantum Materials Database"}, "values": {"host_band_gap_eV": 1.54, "stable_charges": [1, -1], "further_charges_may_be_stable": true, "transition_levels": [{"charges": "+1/-1", "above_valence_band_eV": 0.07, "below_conduction_band_eV": 1.46}], "formation_energy_with_fermi_level_at_valence_band_top_eV": {"+1": 0.8, "-1": 0.95}, "formation_energy_with_fermi_level_in_mid_gap_eV": 0.18, "growth_for_these_energies": {"favours_the_defect": "most", "chemical_potentials_from_elements_at_0_K_eV": {"Li": -2.27, "Zn": -1.96}, "in_equilibrium_with": ["the phases into which the crystal would decompose, in its place", "elemental S", "solid ZnS from the Materials Project", "solid Li₂S from the Materials Project"]}}, "ground_state": {"method": "r²SCAN", "program": "our DFT code", "energy_above_hull_meV_per_atom": 34, "magnetic_order": "none"}, "notes_on_the_results": {"notes": ["Aligned by the mean electrostatic potential, HSE06's valence-band top lies 0.38 eV below r²SCAN's, and its conduction-band bottom 0.24 eV above r²SCAN's, whose gap is 0.91 eV with the supercell's settings. These values leave out spin–orbit coupling, which narrows the ground state's gap by 0.02 eV. Unless it is said below, a deep level stays put while those edges move, so its depth changes by that edge's shift.", "The level (+1/−1) takes more than one electron at once, but there the charge 0 lies 0.04 eV higher by a hydrogen-like estimate, so near that a negative U isn't shown.", "At a charge of −1, it has 4 S at 2.41 Å, where Zn had 4 S at 2.35 Å. At a charge of +1, it has 4 S at 2.28 to 2.38 Å, where Zn had 4 S at 2.35 Å, and lies 0.5 Å off the site, and 2 S atoms have moved 0.9 Å off their sites, and two S have formed a bond of 2.11 Å.", "These energies put the crystal 34 meV per atom above its competing phases of other formulas, so it is taken as level with them, which narrows the chemical potentials' range or fixes them.", "With the Fermi level less than 0.59 eV below the conduction-band bottom its energy is below zero, so it would form until it had pushed the Fermi level back.", "The level (+1/−1) lies inside r²SCAN's own valence band, and would leave the gap if it moved with that edge to HSE06's. The level (+1/−1) lies so near the valence-band top that the charge +1 may not be stable. This Li has no valence electron left to give once the defect's charge is −1, so at +1 the further holes are on the host's atoms. Only the nearest neighbours are listed, so longer bonds may be left out.", "The remaining notes are on the crystal's structure and ground state.", "Learned potentials relaxed some other structures of this formula and put them higher, and DFT didn't calculate them, so one may still be lower.", "Without spin–orbit coupling, a narrow gap in r²SCAN of a compound of Sb, Te, Hg or Tl can be too wide as well as too narrow."]}, "run_times": {"this_property": ["Our DFT code, r²SCAN single point (4 atoms, 96 k-points): 6 s on 4 vCPUs (AMD EPYC).", "Our DFT code, HSE06 single point with band energies (4 atoms, 245 k-points, bands at 2 k-points): 23 s on 16 vCPUs (AMD EPYC).", "Our DFT code, r²SCAN single point with band energies (4 atoms, 216 k-points, bands at 4 k-points): 6 s on 4 vCPUs (AMD EPYC).", "Our DFT code, r²SCAN DFPT Γ-point phonons, permittivity and Born charges with their ground state (4 atoms, 256 k-points, 864-point k-mesh for the density and further k-points of its own for the field's response): 69 s on 4 vCPUs (AMD EPYC).", "pydefect, finite-size charge corrections, 9 runs: 2 s each on 4 vCPUs (AMD EPYC), summing to 18 s.", "Its runs, timed or not, include those on the perfect crystal, and any on an element, but not those behind its hull of competing phases."]}}